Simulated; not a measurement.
{"material": "amorphous SiO₂/largely crystalline HfO₂ with an oxide layer of 75% Be and 25% Ta", "family": "dipole layers between amorphous silica and largely crystalline hafnia", "design": {"dopant": "Be", "codopant": "Ta", "share": 25}, "added_cations_1e14_per_cm2": {"Be": 5.44, "Ta": 1.81}, "method": "Learned potentials made this structure. NEP89 quenched the two films, and PET-MAD relaxed them, and then, with every mass set to 25 u, melted the middle of the stack at 5000 K, held it at 3200 K for 4.5 ps, cooled it to 1400 K in 9 ps and then to 100 K, and relaxed it. r²SCAN at 500 eV (PAW, Γ point, dipole correction) then relaxed it for up to 12 steps, towards 0.12 eV/Å. Atoms tagged 0 stayed where the potentials put them, and those tagged 2 moved as one body. The undoped stacks' and crystalline oxides' values were calculated beforehand in the DFT code, with the same PAW files. A threshold shift is the vacuum step of a blank, which is the same stack with a layer of HfO₂, less this stack's.", "check_against_measurements": "This method missed its check: for six elements, differences between mean shifts were 0.32 V off, where 0.25 was allowed and predicting no change gives 0.44. That supports a large change's direction, and not its size. The other quantities are unchecked. No measured shift was compared for Be.", "limits": "There is no silicon channel, gate metal or fixed charge, and the layer was put at the interface by hand. The potentials have no explicit long-range electrostatics. PET-MAD's energies favour large dipoles more than r²SCAN's do, so it probably exaggerates differences between layers. The slab's free faces can set its gap. The melt's height is fixed by an assumed volume for each oxide, which the added thickness mostly repeats.", "note": "This is one small glass. Its step scatters from glass to glass by 0.6 to 1.2 V, depending on the layer, so only the mean of many is a prediction. A state's shares are as the DFT code divides it among the atoms, and another division would give other shares.", "zero_of_the_shifts": "The blank only adds HfO₂ to HfO₂, which should shift nothing, yet its vacuum step lies 0.26 ± 0.05 V from that of the stack with no layer, for an unknown cause. So the zero of these shifts is unsure by about that much, and those from the blank were mostly more negative than the measured ones.", "threshold_shift_of_all_cells_V": {"mean": 0.172, "standard_error": 0.075, "cells": 128, "mean_from_the_stack_with_no_layer": 0.437}, "r2SCAN": {"vacuum_step_hafnia_less_silica_eV": -3.037, "slab_gap_eV": 2.568, "highest_filled_state_shares": {"O": 0.94, "Si": 0.04, "Hf": 0.0, "Be": 0.02, "Ta": 0.0}, "lowest_empty_state_shares": {"O": 0.43, "Si": 0.01, "Hf": 0.53, "Be": 0.02, "Ta": 0.01}, "threshold_shift_V": 1.748, "largest_force_left_eV_per_angstrom": 0.099, "dopants": {"Be": {"effective_coordination_number": 3.08, "oxygen_bond_angstrom": 1.568, "share_of_its_oxygens_on_Si": 0.53, "share_of_its_oxygens_on_Hf": 0.4}, "Ta": {"effective_coordination_number": 4.84, "oxygen_bond_angstrom": 1.932, "share_of_its_oxygens_on_Si": 0.45, "share_of_its_oxygens_on_Hf": 0.45}}, "Si_O_Si_bridges": 39, "oxygens_on_one_Si": 18, "O_O_bonds": 0}, "structure_from_the_learned_potentials": {"cell_angstrom": [10.5, 10.5, 28.0], "elements": "O O O Si O Si Si Si Si O O O Si O O Si O O Si O Si O O Si O Si O Si O Si O O O O O Si O O Si O Si O O O O O O Si O O O O O O O Si O Si Si Si Si O Si O O O O O Si O O O O Hf O Hf Hf O O O O O O O O O Hf Hf O O O Hf O Hf O O O O Hf O Hf O O O Hf O Hf Hf O O O O Hf Hf Hf O Hf Hf O Hf O O O Hf Hf Hf O O O Hf O Hf O O O O O O O O Hf O O O O O O O O O O O Be Ta Be Be Be Be Ta O O Be O", "tags": "1010011110010111110000110000100011111101010100100001000111101011010101002212212212222111212111222221221121112122122111121111221212211121211112221111111111111111111", "positions_angstrom": [[2.634, 5.352, 10.16], [8.64, 5.703, 7.461], [2.228, 9.772, 9.005], [5.654, 4.928, 6.651], [6.681, 10.021, 8.76], [5.923, 0.922, 9.022], [1.192, 5.563, 13.493], [1.402, 8.083, 15.139], [1.541, 4.749, 9.18], [6.353, 4.644, 8.098], [8.553, 8.902, 7.343], [9.65, 1.455, 10.986], [1.719, 0.686, 8.442], [7.64, 1.591, 12.65], [7.787, 5.964, 12.23], [9.219, 7.764, 16.677], [4.482, 0.68, 9.72], [0.456, 9.794, 11.958], [2.967, 1.622, 5.873], [2.766, 3.223, 5.562], [8.082, 9.222, 8.84], [2.188, 3.916, 7.931], [7.308, 7.961, 9.68], [0.51, 2.379, 10.742], [8.873, 7.211, 5.314], [7.969, 4.474, 8.308], [9.904, 9.843, 5.302], [2.728, 4.519, 6.515], [9.05, 3.842, 12.238], [0.227, 0.651, 5.843], [0.451, 7.987, 6.683], [4.494, 1.259, 5.379], [6.491, 3.762, 11.722], [9.29, 9.72, 9.717], [8.245, 4.62, 9.875], [2.977, 8.36, 9.233], [1.48, 1.499, 9.803], [5.6, 7.1, 11.506], [8.563, 2.838, 5.92], [3.11, 10.141, 11.795], [8.208, 5.837, 5.89], [6.791, 1.8, 10.083], [2.876, 1.287, 7.467], [5.06, 1.498, 12.11], [8.455, 3.114, 7.534], [5.592, 3.574, 5.786], [10.389, 5.159, 14.399], [9.53, 8.482, 6.129], [0.432, 0.506, 7.458], [6.58, 5.996, 5.843], [1.726, 0.815, 5.181], [2.207, 7.934, 10.642], [4.114, 5.325, 6.777], [0.811, 6.047, 8.47], [7.326, 1.817, 5.504], [6.597, 6.894, 12.743], [5.75, 9.622, 11.309], [4.498, 0.188, 11.298], [5.859, 8.269, 10.386], [1.43, 6.865, 7.218], [6.469, 2.137, 11.648], [1.761, 5.754, 6.066], [7.867, 4.582, 11.438], [0.449, 3.786, 9.946], [8.563, 4.352, 5.234], [10.316, 7.946, 15.523], [5.712, 1.647, 7.618], [4.574, 8.272, 9.402], [5.797, 2.002, 6.047], [7.324, 8.175, 13.431], [2.737, 7.598, 7.848], [9.898, 2.016, 5.539], [8.206, 3.116, 21.006], [9.679, 10.115, 22.391], [9.874, 8.093, 18.159], [9.681, 3.115, 22.391], [1.842, 8.365, 21.287], [1.829, 8.776, 19.063], [0.475, 4.863, 22.758], [2.955, 6.615, 21.003], [5.856, 6.702, 16.537], [5.676, 6.617, 20.809], [8.534, 1.366, 22.819], [3.283, 4.865, 22.817], [8.204, 6.618, 21.007], [10.105, 2.711, 17.042], [0.829, 3.172, 18.563], [0.302, 10.116, 18.629], [0.474, 8.366, 22.761], [3.966, 7.221, 18.364], [5.675, 10.116, 20.81], [3.334, 9.042, 17.739], [1.709, 5.027, 19.193], [10.443, 6.157, 18.787], [0.428, 3.114, 20.803], [5.723, 1.365, 22.766], [2.957, 3.116, 21.002], [8.534, 8.368, 22.819], [4.429, 3.114, 22.393], [1.381, 1.315, 19.116], [7.092, 1.367, 21.295], [3.282, 1.366, 22.816], [2.402, 7.829, 16.428], [8.742, 6.199, 16.791], [7.094, 4.866, 21.293], [5.239, 9.765, 17.603], [2.933, 5.598, 17.436], [7.074, 10.191, 18.311], [0.426, 10.114, 20.804], [2.286, 3.542, 17.098], [0.426, 6.616, 20.804], [8.535, 4.868, 22.818], [5.042, 0.785, 15.977], [7.09, 8.367, 21.296], [1.844, 4.864, 21.287], [6.819, 1.463, 19.21], [9.717, 4.547, 16.061], [9.223, 1.096, 16.086], [4.477, 4.804, 18.517], [4.426, 10.115, 22.394], [0.802, 5.664, 16.993], [0.925, 5.935, 12.001], [7.182, 0.779, 16.398], [5.864, 6.55, 18.607], [1.843, 1.366, 21.287], [9.68, 6.616, 22.39], [6.965, 8.254, 19.124], [5.724, 4.865, 22.763], [9.005, 0.303, 18.178], [4.427, 6.614, 22.393], [5.678, 3.115, 20.809], [6.44, 8.222, 15.165], [6.946, 4.877, 19.094], [1.51, 9.58, 14.503], [3.282, 8.365, 22.815], [9.662, 4.444, 18.771], [0.474, 1.366, 22.758], [4.894, 2.207, 17.406], [0.48, 0.044, 16.677], [3.902, 5.049, 15.781], [5.739, 3.224, 18.769], [2.954, 10.116, 21.003], [8.203, 10.116, 21.006], [5.722, 8.365, 22.768], [7.962, 8.753, 16.448], [1.844, 6.913, 14.159], [5.214, 9.617, 14.86], [3.101, 0.096, 16.471], [9.774, 0.504, 14.146], [4.382, 2.268, 14.775], [5.74, 6.417, 14.088], [1.653, 1.815, 15.08], [5.136, 5.851, 15.389], [9.417, 2.187, 13.026], [1.884, 9.318, 11.461], [9.917, 10.368, 10.895], [1.965, 6.416, 11.006], [1.738, 0.325, 15.652], [2.848, 3.2, 15.189], [2.244, 4.337, 13.826], [0.762, 2.476, 12.369], [0.412, 10.101, 13.46], [8.984, 2.868, 14.892]]}, "structure_after_r2SCAN": {"cell_angstrom": [10.5, 10.5, 28.0], "elements": "O O O Si O Si Si Si Si O O O Si O O Si O O Si O Si O O Si O Si O Si O Si O O O O O Si O O Si O Si O O O O O O Si O O O O O O O Si O Si Si Si Si O Si O O O O O Si O O O O Hf O Hf Hf O O O O O O O O O Hf Hf O O O Hf O Hf O O O O Hf O Hf O O O Hf O Hf Hf O O O O Hf Hf Hf O Hf Hf O Hf O O O Hf Hf Hf O O O Hf O Hf O O O O O O O O Hf O O O O O O O O O O O Be Ta Be Be Be Be Ta O O Be O", "tags": "1010011110010111110000110000100011111101010100100001000111101011010101002212212212222111212111222221221121112122122111121111221212211121211112221111111111111111111", "positions_angstrom": [[2.703, 5.39, 10.107], [8.64, 5.703, 7.461], [2.243, 9.787, 9.028], [5.654, 4.928, 6.651], [6.681, 10.021, 8.76], [5.964, 0.95, 9.026], [1.578, 5.707, 13.495], [1.838, 8.278, 15.054], [1.582, 4.775, 9.17], [6.353, 4.644, 8.098], [8.553, 8.902, 7.343], [9.734, 1.506, 11.052], [1.719, 0.686, 8.442], [7.778, 1.663, 12.716], [7.934, 6.056, 12.072], [9.7, 7.995, 16.655], [4.53, 0.745, 9.751], [0.563, 9.853, 11.955], [2.967, 1.622, 5.873], [2.766, 3.223, 5.562], [8.082, 9.222, 8.84], [2.188, 3.916, 7.931], [7.325, 7.957, 9.661], [0.592, 2.419, 10.748], [8.873, 7.211, 5.314], [7.969, 4.474, 8.308], [9.904, 9.843, 5.302], [2.728, 4.519, 6.515], [9.161, 3.941, 12.291], [0.227, 0.651, 5.843], [0.451, 7.987, 6.683], [4.494, 1.259, 5.379], [6.613, 3.775, 11.752], [9.26, 9.758, 9.758], [8.317, 4.553, 9.861], [3.007, 8.378, 9.209], [1.504, 1.507, 9.801], [5.676, 7.165, 11.522], [8.563, 2.838, 5.92], [3.189, 10.184, 11.813], [8.208, 5.837, 5.89], [6.87, 1.786, 10.106], [2.876, 1.287, 7.467], [5.191, 1.499, 12.158], [8.455, 3.114, 7.534], [5.592, 3.574, 5.786], [10.85, 5.26, 14.483], [9.53, 8.482, 6.129], [0.432, 0.506, 7.458], [6.58, 5.996, 5.843], [1.726, 0.815, 5.181], [2.282, 7.964, 10.639], [4.114, 5.325, 6.777], [0.811, 6.047, 8.47], [7.326, 1.817, 5.504], [6.819, 7.034, 12.634], [5.807, 9.649, 11.291], [4.575, 0.232, 11.311], [5.886, 8.305, 10.357], [1.43, 6.865, 7.218], [6.592, 2.146, 11.676], [1.761, 5.754, 6.066], [7.971, 4.606, 11.421], [0.511, 3.83, 9.981], [8.563, 4.352, 5.234], [10.768, 8.106, 15.473], [5.712, 1.647, 7.618], [4.602, 8.304, 9.382], [5.797, 2.002, 6.047], [7.61, 8.336, 13.214], [2.737, 7.598, 7.848], [9.898, 2.016, 5.539], [8.713, 3.402, 20.975], [10.186, 10.401, 22.36], [10.384, 8.343, 18.116], [10.188, 3.401, 22.36], [2.349, 8.651, 21.257], [2.334, 9.045, 19.029], [0.982, 5.149, 22.728], [3.462, 6.901, 20.972], [6.373, 6.909, 16.498], [6.183, 6.903, 20.778], [9.041, 1.652, 22.788], [3.79, 5.151, 22.786], [8.711, 6.904, 20.976], [10.616, 2.901, 17.038], [1.346, 3.419, 18.52], [0.781, 10.371, 18.603], [0.982, 8.652, 22.731], [4.458, 7.49, 18.264], [6.182, 10.402, 20.779], [3.779, 9.292, 17.642], [2.193, 5.296, 19.174], [10.907, 6.394, 18.753], [0.936, 3.4, 20.772], [6.23, 1.651, 22.735], [3.464, 3.402, 20.972], [9.042, 8.654, 22.789], [4.936, 3.4, 22.362], [1.88, 1.577, 19.096], [7.6, 1.653, 21.264], [3.789, 1.652, 22.785], [2.849, 8.052, 16.337], [9.221, 6.435, 16.842], [7.601, 5.152, 21.262], [5.611, 10.141, 17.711], [3.394, 5.849, 17.4], [7.49, 10.485, 18.314], [0.933, 10.4, 20.773], [2.789, 3.771, 17.076], [0.934, 6.902, 20.773], [9.043, 5.154, 22.788], [5.497, 1.028, 15.952], [7.598, 8.653, 21.265], [2.351, 5.15, 21.257], [7.33, 1.772, 19.198], [10.107, 4.706, 16.116], [9.665, 1.283, 16.112], [4.953, 5.086, 18.523], [4.933, 10.401, 22.363], [1.268, 5.859, 16.984], [1.111, 5.998, 12.042], [7.625, 0.986, 16.433], [6.346, 6.818, 18.561], [2.35, 1.652, 21.256], [10.187, 6.902, 22.36], [7.438, 8.522, 19.086], [6.231, 5.151, 22.732], [9.466, 0.499, 18.186], [4.934, 6.9, 22.362], [6.186, 3.401, 20.778], [6.97, 8.38, 15.055], [7.44, 5.152, 19.056], [1.875, 9.788, 14.433], [3.789, 8.651, 22.784], [10.139, 4.669, 18.71], [0.982, 1.652, 22.728], [5.425, 2.495, 17.346], [0.972, 0.261, 16.664], [4.343, 5.29, 15.759], [6.218, 3.511, 18.736], [3.461, 10.402, 20.973], [8.71, 10.402, 20.976], [6.23, 8.651, 22.738], [8.456, 8.976, 16.351], [2.243, 7.098, 14.064], [5.724, 9.771, 14.97], [3.564, 0.322, 16.344], [10.084, 0.647, 14.192], [4.832, 2.498, 14.746], [6.139, 6.586, 14.075], [2.091, 2.044, 15.044], [5.582, 6.083, 15.392], [9.564, 2.293, 13.047], [1.976, 9.36, 11.423], [9.958, 10.393, 10.912], [2.073, 6.45, 10.972], [2.175, 0.54, 15.566], [3.29, 3.42, 15.148], [2.702, 4.532, 13.758], [0.892, 2.554, 12.366], [0.69, 10.255, 13.433], [9.293, 3.025, 14.964]]}, "run_times": ["melt and quench of 2 cells with the learned potential PET-MAD, 64 runs (163 atoms): 3,108 to 7,064 s each on 4 vCPUs (AMD EPYC).", "r²SCAN relaxation, 128 runs (163 atoms): 104 to 1,560 s each on 16 vCPUs (AMD EPYC, Intel Xeon).", "HSE06 single point, 4 runs (163 atoms): 369 to 661 s each on 16 vCPUs (AMD EPYC, Intel Xeon)."]}